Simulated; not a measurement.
{"formula": "Ca3Ga4Ge2", "space_group": "C2/m", "property": "surface energy and work function", "of": {"face": "(2 0 1)", "termination": "half a plane of Ca, with Ga at 1.91 Å beneath it as cut"}, "method": {"name": "r²SCAN on a slab", "program": "dft", "known_error": "In our r²SCAN tests, work functions were 0.2 eV too low on average and up to 0.7 (37 faces of 16 crystals), and five elements' mean surface energies within 21% of measurement; compounds' are untested."}, "notes": ["The surface stress is rough: in our test on one face of a metal, it went from 0.8 to 1.9 N/m with the mesh and the thickness.", "The cut leaves half of one plane on each side, and a face that ends in a whole plane can have very different values.", "The cut breaks 26.2 Ca–Ga (3.10 to 3.47 Å) and 13.1 Ca–Ge (3.17 to 3.44 Å) bonds per nm², for the two new faces together.", "The slab is bare and stoichiometric. A learned potential (PET-OMat) chose its cut and starting positions, from which r²SCAN relaxed it, with its middle held. A reconstruction may have been missed, and no other thickness was tried."], "values": {"surface_energy_J_per_m2": 1.02, "work_function_eV": 3.12, "tensile_surface_stress_averaged_over_directions_N_per_m": 0.0, "outer_atoms_move_out_from_slab_middle_A": {"Ca": {"least": -0.27, "greatest": -0.16}}}, "structure": {"cell": {"a": 11.487, "b": 4.191, "c": 8.483, "beta": 98.31}, "sites": [["Ca", "2a", 0, 0, 0], ["Ca", "4i", 0.3284, 0, 0.3366], ["Ga", "4i", 0.0316, 0, 0.3687], ["Ga", "4i", 0.2634, 0, 0.9354], ["Ge", "4i", 0.3802, 0, 0.7142]], "relaxed_in": "r²SCAN", "starting_structure": "a calculated one from the Alexandria database", "slab": {"atoms": 54, "thickness_A": 13.3, "surface_cell": {"a": 4.19, "b": 21.82, "gamma": 90.0}}}, "ground_state": {"method": "r²SCAN", "program": "dft", "energy_above_hull_meV_per_atom": 4, "magnetic_order": "none"}, "notes_on_the_results": {"notes": ["Another cut of this face gives 1.06 J/m², as the mean of its two sides.", "Another cut of this face gives 1.02 J/m², as the mean of its two sides."]}, "run_times": {"this_property": ["The learned potential PET-OMat, first guess at the structure, which DFT may not use (9 atoms): 12 s on 4 vCPUs (AMD EPYC).", "The learned potential PET-OMat, screening and relaxations of candidate slabs, 3 runs (at most 112 atoms): from 58 s (1 face) to 5.0 min (15 faces) on 16 vCPUs (AMD EPYC), summing to 7.3 min.", "r²SCAN relaxation in a fixed cell, 7 runs (cell with vacuum): from 53 s (18 atoms, 81 k-points, 6 steps) to 5.7 min (54 atoms, 18 k-points, 6 steps) on 16 vCPUs, summing to 18 min.", "r²SCAN single point, 12 runs: from 16 s (18 atoms, 169 k-points, cell with vacuum) to 5.6 min (54 atoms, 39 k-points, cell with vacuum) on 16 vCPUs, summing to 20 min.", "Together these used 12 vCPU-hours.", "These runs were for 7 cuts of its faces together."]}}